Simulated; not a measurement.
{"formula": "K2PaNpO6", "space_group": "Fm-3m", "property": "band gap", "method": {"name": "HSE06, without phonons or spin–orbit coupling", "program": "dft", "known_error": "We have no test on such magnets, and in our tests on four magnetic dioxides of actinides HSE06 missed the measured gap by 0.3 eV on average."}, "notes": ["Spin–orbit coupling, which is left out, splits a partly filled f shell, and may change this gap markedly.", "The remaining notes are on the crystal's structure and ground state.", "Few compounds of Pa have been made, so a missing competing phase is likelier than usual.", "A partly filled 5f shell has several states in r²SCAN, and a calculation can end in one that is up to 0.1 eV per atom above the lowest, with another gap and another ranking of the magnetic orders.", "The ground state's moments on neptunium are the spins alone, without the orbital moments that spin–orbit coupling brings. The real moments on neptunium, and their order, may be quite different, or they may vanish.", "r²SCAN puts the filled 5f levels of neptunium too high and the empty ones too low, so the real gap may be much wider than r²SCAN's, as it was by 1.5 to 2 eV in our tests of three dioxides.", "r²SCAN can choose the wrong magnetic order, or give one to a crystal that really has none."], "caution": "Some of these results are doubtful; see the notes after them.", "structure": {"cell": {"a": 8.634}, "sites": [["K", "8c", 0.25, 0.25, 0.25], ["Pa", "4a", 0, 0, 0], ["Np", "4b", 0.5, 0.5, 0.5], ["O", "24e", 0.2517, 0, 0]], "relaxed_in": "r²SCAN", "starting_structure": "a calculated one from the Alexandria database"}, "values": {"band_gap_eV": 2.79, "gap_type": "direct", "valence_top_at": "L", "conduction_bottom_at": "L", "least_direct_gap_eV": 2.79, "band_gap_with_spin_orbit_eV": null}, "ground_state": {"method": "r²SCAN", "program": "dft", "energy_above_hull_meV_per_atom": 19, "band_gap_eV": 0.89, "band_gap_with_spin_orbit_eV": 0.68, "magnetic_order": "ferromagnetic", "kind_of_order_is_decided_in_this_method": false}, "notes_on_the_results": {"notes": ["Both edges belong to the majority spin.", "HSE06's state is the lower of two that were found with the d or f orbitals filled differently, by 76 meV per atom.", "HSE06 with spin–orbit coupling isn't set up here for magnets. The change that the coupling makes in r²SCAN would leave a gap of 2.58 eV, but what it does to this partly filled shell there needn't hold in HSE06.", "The remaining notes are on the crystal's structure and ground state.", "The magnetic order is undecided, since the lowest states are too close to rank with confidence.", "The gap depends on the order: in r²SCAN and on the same k-points, another state, with opposed spins and no net moment, has a gap that is 0.17 eV wider.", "A distortion to a lower symmetry strains the crystal by up to 0.5%, which is averaged out in the structure that is given."]}, "run_times": {"this_property": ["HSE06 single point with band energies, 2 runs (10 atoms, 50 k-points, bands at 2 k-points, spin-polarised): 84 s to 3.5 min each on 16 vCPUs.", "PBEsol+U single point, 2 runs (10 atoms, 16 k-points, spin-polarised): 10 to 11 s each on 4 vCPUs (Intel Xeon).", "PBEsol+U search for the lowest filling of the orbitals (10 atoms, 16 k-points, spin-polarised, light settings): 2.3 min on 4 vCPUs (Intel Xeon).", "Together these used 88 vCPU-minutes."]}}